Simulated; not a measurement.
{"formula": "GdFeO3", "space_group": "Pnma", "property": "the optical frequencies, with the atoms that move in each", "method": {"name": "lattice dynamics at Γ, starting from the crystal as relaxed in HSE06+D3", "program": "our DFT code", "run_in": "HSE06+D3", "as_run": ["Our DFT code calculated the vibrations at Γ by perturbation theory in HSE06+D3, for the relaxed crystal, in its magnetic order and averaged over that order's domains. The force constants come from a coarser k-mesh than usual, on which soft polar vibrations come out too soft."], "in_general": "The harmonic frequencies at the zone centre of the primitive cell are calculated in the ground state's own method and magnetic order, for a metal or an insulator. They leave out the longitudinal shift, anharmonicity and the rest of the zone, so they can't show that a crystal is stable. Against 15 or more crystals' measurements, r²SCAN's and HSE06's highest frequency was typically 2 or 3% off, more if soft. Our DFT code gives the force constants, or VASP the forces on displaced atoms, from which our own scripts take them. The scripts impose the crystal's symmetry and the acoustic sum rule, and find the modes."}, "structure": {"cell": {"a": 5.57, "b": 7.608, "c": 5.303}, "sites": [["Gd", "4c", 0.0638, 0.25, 0.4835], ["Fe", "4a", 0, 0, 0], ["O", "4c", 0.4667, 0.25, 0.6022], ["O", "8d", 0.1988, 0.553, 0.6967]], "relaxed_in": "HSE06+D3", "starting_structure": "a measured one from the Crystallography Open Database"}, "values": {"lowest_optical_vibration_at_Γ_in_cm⁻¹": 87, "highest_vibration_at_Γ_without_the_longitudinal_shift_in_cm⁻¹": 688}, "notes_on_the_results": {"notes": ["Our DFT code calculated the vibrations at Γ by perturbation theory in HSE06+D3, for the relaxed crystal, in its magnetic order and averaged over that order's domains. The force constants come from a coarser k-mesh than usual, on which soft polar vibrations come out too soft.", "Optical vibrations at Γ in cm⁻¹, each with the element that has the largest share of its kinetic energy: 87 (85% Gd), 104 (81% Gd), 112 (98% Gd), 113 (97% Gd), 114 (80% Gd), 132 (97% Gd), 141 (90% Gd), 155 (88% Gd), 162 (99% Gd), 165 (45% Fe), 167 (61% Fe), 170 (62% Fe), 179 (36% Gd), 195 (54% Fe), 204 (94% Fe), 246 (52% O), 248 (95% O), 250 (64% O), 256 (90% O), 256 (61% Fe), 274 (67% Fe), 290 (61% Fe), 294 (99% O), 300 (66% O), 312 (85% Fe), 314 (63% Fe), 314 (79% Fe), 328 (97% O), 332 (75% O), 336 (100% O), 344 (53% O), 350 (84% O), 356 (82% O), 358 (66% Fe), 361 (98% O), 362 (96% O), 396 (81% O), 407 (98% O), 429 (100% O), 429 (85% O), 437 (100% O), 439 (100% O), 471 (100% O), 485 (99% O), 490 (100% O), 500 (98% O), 507 (95% O), 508 (97% O), 533 (97% O), 535 (98% O), 544 (100% O), 548 (83% O), 551 (97% O), 562 (98% O), 635 (98% O), 655 (100% O), 688 (100% O). In a polar crystal these are the transverse frequencies.", "Each element's frequency in cm⁻¹, if one of its atoms moved in every primitive cell, all in step, with the other atoms held, as a root mean square over sites and directions: Gd 150, Fe 275 and O 435. The root mean square of all the frequencies at Γ, with the three acoustic ones as zero, is 365 cm⁻¹."]}, "run_times": {"this_calculation": ["Our DFT code, HSE06+D3 DFPT Γ-point phonons with their ground state (20 atoms, 24 k-points, spin-polarised): 78 min on 32 vCPUs (AMD EPYC)."]}}